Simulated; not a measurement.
{"stack_from_the_bottom_up": "C54 TiSi2(001) | about 3 O atoms per nm² | C54 TiSi2(001)", "subject": "The electrical resistance and the adhesion of a join that holds foreign atoms, such as an etch, a precursor or the air leaves, as at the floor of a via in a chip's wiring.", "series": ["Conductors on both sides of about 3 O atoms per nm² (what changes is the conductor)", "C54 TiSi2(001) | about 3 O atoms per nm² | another conductor (what changes is that conductor, and with it the match of the lattices)", "O between two crystals of C54 TiSi2(001) (what changes is its amount)", "About 3 foreign atoms per nm² between two crystals of C54 TiSi2(001) (what changes is their element)"], "method": {"structure": "Plane-wave PAW r²SCAN in our DFT code, at 0 K, with a smooth cutoff centred on 540 eV and no spin–orbit coupling. The slab has 92 atoms and 59 Å², with vacuum beyond it and a dipole correction. Its crystals share one plane lattice, at which each bulk was relaxed along the normal. Each lead's outer planes keep that bulk's spacing, and the upper ones move as one block. The rest was relaxed with 12 k-points in the plane and 0.2 eV of Gaussian smearing, without spin.", "search": "The learned potentials PET-MAD-XS and PET-MAD proposed forms, in 1,260 relaxations and short anneals. Those varied each crystal's translation and twin, the foreign atoms' places, those of a compound's unlike atoms, and the number of each lead's atoms at its face (by whole formula units), which come from or go to its bulk. 3 of 4 independent searches ended within 0.01 J/m² of PET-MAD's lowest. r²SCAN relaxed 13 forms, and the lowest that kept both leads' crystals whole is given. The faces, their orientation and the repeat were chosen, and the foreign atoms were kept at the join and from forming a gas's molecules, so their loss wasn't tried.", "resistance": "Landauer transmission at zero bias between two semi-infinite perfect crystals, from plane-wave PAW DFT in our DFT code, in r²SCAN, PBEsol and LAK (the meta-GGA of Lebeda, Aschebrock and Kümmel), all on one structure. The junction's potential comes from a slab of 191 atoms, with about 15 Å or more of each crystal, k-points that span 38 Å or more, a Gaussian smearing of 0.1 eV and no search for lower electronic states. Each crystal's potential comes from a bulk run of its own. The plane waves fade out smoothly around 540 eV in r²SCAN, 510 eV in PBEsol and 570 eV in LAK. The conductance per area, G, is averaged over the electrons' energies at 300 K, with the atoms at rest, and is summed over 100 inequivalent k-points in r²SCAN, on a fixed mesh of 14×14. With G₁ and G₂ the perfect crystals' ballistic conductances, the specific resistance is 1/G − (1/G₁ + 1/G₂)/2, a formula that takes the arriving electrons' directions to be randomised. 1 fΩ m² is 10⁻¹⁵ Ω m².", "adhesion": "The work of separation is the least that was found for a cut at the join, with the foreign atoms free to take any place on either face, so a fast crack may need more. The leads' atoms only relax after each such move, though that can rebuild a face. None comes from or goes to the bulk on parting, so the faces keep any vacancies of the join. The potentials relaxed 687 partings, and r²SCAN their best 6. Those came from two independent searches, whose works differed by 0.06 J/m² (2.5%). They tried other places for the foreign atoms only in cuts that ran among them or within about a plane of the nearest, though then from any depth, and only relaxed the other cuts. Each half keeps the stack's plane lattice, and was shaken and relaxed by r²SCAN, with no other search for reconstructions. The energies are single points with 28 k-points and 0.15 eV of smearing, extrapolated to none, each with a search for lower electronic states, which tries other magnetic orders in r²SCAN only. PBEsol and RPBE use r²SCAN's structures, scaled evenly to their own mean volume of the two leads."}, "checks_and_errors": {"resistance": "This method missed its lab check. On sharp joins of 27 pairs of elemental metals, the main method differed from the resistances measured in cold, mostly sputtered multilayers by a factor of 1.8 on average, with 16 too high, and several off by over threefold. A magnet counted by a quarter of the sum of its two spins' resistances. Without the 4 pairs that mix most in those samples the mean factor was 1.6. Where two pairs' measurements differ by over 75%, it ordered them rightly 83% of the time. Through a layer of h-BN it was many orders of magnitude under the one measurement, whose transferred sheet may not have been in clean contact. We found no usable measurement for a conducting liner, a residue or a compound's join. As a second code, SIESTA with TBtrans repeated 88 of our smaller junctions in PBEsol, on the same structures and by the same formula. Of those, 53 had a liner or residue, and 81 were drawn at random. It gave no result on 2 more. It hadn't finished 2 more. Our DFT code's whole resistance differed from SIESTA's by a median 1.9%, and by at most 17%.", "adhesion": "Works of adhesion missed our lab check, on 12 similar pairs, nearly all with Cu. Clean cells at 0 K differed from the measurements, most of which were made hot, by 99% of their size on average (10 too high).", "our_tests_of_these_stacks": "In 12 stacks, longer leads with refined k-points moved the resistance by under 4%, but by 9% through graphene. In eight, denser k-points moved the work by under 1%. The structure is far less sure. Nearly tied forms have differed twofold in resistance. In ten such joins a repeat of 1.6 to 2 times the area, with nearly the same amount, changed the resistance by a median 11% and by up to 33%. It changed the work by a median 11% and by up to 43%, except that the weakest join's doubled. Those changes include any misses of the searches. In 12 drawn at random, a search of twice the effort from another seed ended over 0.01 J/m² lower twice and higher twice, by up to 0.09 J/m² (about 4% of a typical work). ", "limits": "A join with foreign atoms is in the lowest form that was found with the conductors' faces free to rearrange, and not as a process would leave it. Leads of one conductor are aligned or twinned, so their clean join has no ordinary grain boundary and little or no resistance, whereas two conductors' has its own. The repeat is too small for wide islands. Semilocal functionals can make an oxide or a halide conduct too well."}, "layers_in_r²SCAN": {"lower TiSi2": {"crystal": "C54", "axes_of_its_indices_A": [4.8, 8.2, 8.5], "surface_cells": 3, "principal_strains_in_the_plane_percent": [0.0, 0.0], "strain_along_the_normal_percent": 0.0}, "O": {"atoms": {"O": 2}, "atoms_per_nm2": 3.4, "range_of_their_heights_A": 1.95}, "upper TiSi2": {"crystal": "C54", "axes_of_its_indices_A": [4.8, 8.2, 8.5], "surface_cells": 3, "principal_strains_in_the_plane_percent": [0.0, 0.0], "strain_along_the_normal_percent": 0.0, "least_angle_between_its_closest_rows_and_those_of_the_crystal_below_deg": 0}, "the_conductor's_atoms_at_the_join_beyond_two_perfect_faces": 0}, "resistance": {"by_method": {"r²SCAN": {"specific_resistance_fOhm_m2": 1.21, "conductance_per_fOhm_m2": 0.3262, "perfect_crystal's_ballistic_conductance_per_fOhm_m2": 0.539, "percent_of_channels_reflected": 39.4, "change_in_the_resistance_on_every_other_k_point_percent": 2.7}, "PBEsol": {"specific_resistance_fOhm_m2": 1.23, "conductance_per_fOhm_m2": 0.3237, "perfect_crystal's_ballistic_conductance_per_fOhm_m2": 0.538, "percent_of_channels_reflected": 39.8, "change_in_the_resistance_on_every_other_k_point_percent": 0.6}, "LAK": {"specific_resistance_fOhm_m2": 1.19, "conductance_per_fOhm_m2": 0.3293, "perfect_crystal's_ballistic_conductance_per_fOhm_m2": 0.543, "percent_of_channels_reflected": 39.3, "change_in_the_resistance_on_every_other_k_point_percent": 4.2}}, "range_across_methods_as_percent_of_their_mean": 3.0, "what_it_adds_to_a_via_of_10_by_10_nm_in_r²SCAN_ohm": 12.1}, "adhesion": {"the weakest cut": {"work_of_separation_J_m2": {"r²SCAN": 2.51, "PBEsol": 2.99, "RPBE": 1.98}, "O_atoms_on_each_half": {"lower": 0, "upper": 2}, "outer_layers_of_each_relaxed_half_ending_at_its_face": {"lower": "6 Si + 3 Ti / 6 Si + 3 Ti / 1 Si", "upper": "6 Si + 3 Ti / 5 Si + 3 Ti + 2 O (over 1.6 Å)"}, "work_functions_of_the_parted_faces_in_r²SCAN_eV": {"lower half": 4.51, "upper half": 4.7}}}, "other_low_forms": [{"r²SCAN_energy_over_the_given_form_J_m2": 0.013, "r²SCAN_specific_resistance_fOhm_m2": 1.33}, {"r²SCAN_energy_over_the_given_form_J_m2": 0.045, "r²SCAN_specific_resistance_fOhm_m2": 1.14}], "with_copper_for_comparison": {"Cu(111) | about 3 O atoms per nm² | Cu(111)": {"specific_resistance_fOhm_m2": {"r²SCAN": 0.345, "PBEsol": 0.337, "LAK": 0.352}, "work_of_separation_J_m2": {"r²SCAN": 2.54, "PBEsol": 2.65, "RPBE": 1.66}}}, "bonds_and_charges_in_r²SCAN": {"O": {"its_atoms": {"O": {"atoms": 2, "mean_bader_charge_e": -1.68}}, "their_neighbours": {"O-O": {"shortest_A": 2.47}, "O-Si": {"shortest_A": 1.72, "within_2.12_A": {"for_each_atom": 2.0, "mean_A": 1.77}}, "O-Ti": {"shortest_A": 1.95, "within_2.53_A": {"for_each_atom": 2.5, "mean_A": 2.16}}}, "the_leads'_atoms_within_its_range_of_heights": {"Ti": {"atoms": 2, "mean_bader_charge_e": 1.22}, "Si": {"atoms": 6, "mean_bader_charge_e": -0.4}}, "the_leads'_atoms_that_it_touches_beyond_that_range": {"Si": {"atoms": 2, "mean_bader_charge_e": 0.15}, "Ti": {"atoms": 4, "mean_bader_charge_e": 1.33}}}, "the leads' deeper relaxed planes": {"lower TiSi2": {"Si": {"atoms": 12, "mean_bader_charge_e": -0.62}, "Ti": {"atoms": 6, "mean_bader_charge_e": 1.24}}, "upper TiSi2": {"Ti": {"atoms": 5, "mean_bader_charge_e": 1.25}, "Si": {"atoms": 12, "mean_bader_charge_e": -0.62}}}, "net_bader_charge_e_per_nm2": {"O": -5.7}}, "notes": ["From the bottom up, the repeat's layers of atoms around the O are 6 Si + 3 Ti / 6 Si + 3 Ti + 1 O (over 0.8 Å) / 6 Si + 3 Ti + 1 O / 6 Si + 3 Ti / 6 Si + 3 Ti, with 2.2, 2.2, 2.1 and 2.1 Å between their mean heights. The plane there that the fewest bonds between the leads' atoms cross has 84% as many as in the lower crystal, counting a bond as fading from 2.62 to 2.93 Å.", "On parting, 3 Si + 1 Ti of the leads moved by over 1 Å (up to 2.5), and the work includes whatever that rebuilding gains."], "structure": {"about": "The relaxed slab. Its first 18 atoms and its next 18 are perfect crystal, which the lower and the upper lead continue.", "cell_A": [[8.2279, 0.0, 0.0], [-4.114, 7.1682, 0.0], [0.0, 0.0, 33.0]], "atoms_A": [["Si", 2.777, 4.779, 8.63], ["Si", -1.337, 2.389, 8.63], ["Si", 2.777, 0.0, 8.63], ["Si", 1.337, 2.389, 8.63], ["Si", 5.451, 0.0, 8.63], ["Si", 5.451, 4.779, 8.63], ["Ti", 0.0, 4.779, 8.63], ["Ti", 4.114, 2.389, 8.63], ["Ti", 0.0, 0.0, 8.63], ["Si", 3.394, 3.584, 6.5], ["Si", 7.508, 1.195, 6.5], ["Si", -0.72, 5.973, 6.5], ["Si", 0.72, 3.584, 6.5], ["Si", 4.834, 1.195, 6.5], ["Si", -3.394, 5.973, 6.5], ["Ti", 2.057, 5.973, 6.5], ["Ti", -2.057, 3.584, 6.5], ["Ti", 2.057, 1.195, 6.5], ["Ti", 1.986, 6.027, 23.739], ["Ti", 6.1, 3.638, 23.739], ["Ti", 1.986, 1.248, 23.739], ["Si", 0.649, 3.638, 23.739], ["Si", 4.763, 1.248, 23.739], ["Si", -3.465, 6.027, 23.739], ["Si", 3.323, 3.638, 23.739], ["Si", 7.437, 1.248, 23.739], ["Si", -0.791, 6.027, 23.739], ["Ti", -0.071, 4.832, 25.869], ["Ti", 4.043, 2.443, 25.869], ["Ti", 8.157, 0.053, 25.869], ["Si", 1.266, 2.443, 25.869], ["Si", 5.38, 0.053, 25.869], ["Si", 5.38, 4.832, 25.869], ["Si", 2.706, 4.832, 25.869], ["Si", -1.408, 2.443, 25.869], ["Si", 2.706, 0.053, 25.869], ["Si", -0.718, 6.024, 15.104], ["Si", 3.217, 3.675, 14.999], ["Si", 7.532, 1.177, 15.12], ["Si", -3.378, 5.966, 15.101], ["Si", 0.694, 3.607, 15.09], ["Si", 5.139, 1.058, 14.723], ["Ti", 2.117, 1.231, 15.113], ["Ti", 2.046, 6.003, 15.09], ["Ti", 6.14, 3.572, 15.05], ["Si", 2.762, 2.377, 12.884], ["Si", 2.81, 7.154, 12.891], ["Si", -1.329, 4.778, 12.933], ["Si", 1.321, 0.005, 12.949], ["Si", 1.314, 4.78, 12.917], ["Si", 5.461, 2.435, 12.805], ["Ti", -0.002, 2.387, 12.94], ["Ti", -0.027, 7.134, 12.846], ["Ti", 4.118, 4.786, 12.927], ["Si", 3.398, 1.209, 10.761], ["Si", 3.384, 5.964, 10.778], ["Si", -0.727, 3.587, 10.791], ["Si", 0.726, 1.192, 10.793], ["Si", 0.745, 5.96, 10.763], ["Si", 4.819, 3.605, 10.753], ["Ti", 2.051, 3.584, 10.777], ["Ti", 6.18, 1.188, 10.755], ["Ti", -2.051, 5.976, 10.793], ["Ti", 3.894, 2.503, 17.505], ["Ti", -4.039, 7.157, 17.27], ["Ti", -0.04, 4.801, 17.265], ["Si", 1.554, 6.919, 17.356], ["Si", 5.423, 4.802, 17.281], ["Si", 1.324, 2.422, 17.274], ["Si", -1.123, 2.362, 17.209], ["Si", -1.385, 7.147, 17.304], ["Si", 2.833, 4.771, 17.234], ["Ti", 6.075, 1.274, 19.497], ["Ti", -2.144, 6.018, 19.438], ["Ti", 1.982, 3.652, 19.429], ["Si", 0.614, 6.026, 19.446], ["Si", 4.778, 3.676, 19.532], ["Si", 0.632, 1.241, 19.438], ["Si", 3.316, 6.034, 19.434], ["Si", -0.852, 3.62, 19.415], ["Si", 3.259, 1.213, 19.536], ["Ti", 4.05, 0.045, 21.609], ["Ti", 4.037, 4.845, 21.607], ["Ti", -0.079, 2.443, 21.578], ["Si", 1.252, 4.823, 21.585], ["Si", 5.362, 2.451, 21.621], ["Si", 1.258, 0.056, 21.59], ["Si", 6.831, 0.042, 21.58], ["Si", -1.393, 4.831, 21.584], ["Si", 2.704, 2.455, 21.593], ["O", 4.241, 2.263, 15.553], ["O", 5.558, 1.494, 17.5]]}, "run_times": ["r²SCAN relaxation of a bulk crystal, in our DFT code (6 atoms): 31 s on 16 vCPUs (AMD EPYC).", "r²SCAN relaxation of the bulk crystals on their common plane lattice, in our DFT code (6 atoms): 42 s on 16 vCPUs (AMD EPYC).", "search for the stack's forms with the learned potentials PET-MAD-XS and PET-MAD, 4 runs (92 atoms): 1,522 to 2,541 s each on 16 vCPUs (AMD EPYC, Intel Xeon).", "r²SCAN relaxation of the stack, in our DFT code, 13 runs (89 to 92 atoms): 13 to 20 s each on one H200.", "r²SCAN single point of a strained bulk crystal, in our DFT code (6 atoms): 64 s on 16 vCPUs (AMD EPYC).", "r²SCAN single point, in our DFT code, 4 runs (46 to 92 atoms): 18 to 42 s each on one H200.", "search for the weakest cut with the learned potentials PET-MAD-XS and PET-MAD, 2 runs (92 atoms): 129 to 320 s each on 16 vCPUs (AMD EPYC, Intel Xeon).", "r²SCAN relaxation of one of the parted halves, in our DFT code, 10 runs (45 to 55 atoms): 8 to 13 s each on one H200.", "r²SCAN relaxation of one of the parted halves, in our DFT code (37 atoms): 63 s on 16 vCPUs (AMD EPYC).", "r²SCAN relaxation of one of the parted halves, in our DFT code (46 atoms): 15 s on one H100.", "PBEsol relaxation of a bulk crystal, in our DFT code (6 atoms): 34 s on 16 vCPUs (AMD EPYC).", "PBEsol single point, in our DFT code, 3 runs (46 to 92 atoms): 13 to 17 s each on one H200.", "RPBE relaxation of a bulk crystal, in our DFT code (6 atoms): 42 s on 16 vCPUs (AMD EPYC).", "RPBE single point, in our DFT code (46 atoms): 16 s on one H100.", "r²SCAN single point, in our DFT code (46 atoms): 24 s on one H100.", "RPBE single point, in our DFT code, 2 runs (46 to 92 atoms): 20 s each on one H200.", "r²SCAN transmission in our DFT code, 3 runs (191 atoms): 69 to 76 s each on one H200.", "PBEsol transmission in our DFT code (191 atoms): 77 s on one H200.", "LAK transmission in our DFT code (191 atoms): 84 s on one H200."]}